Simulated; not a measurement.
{"material": "amorphous SiO₂/largely crystalline HfO₂ with an oxide layer of 50% Po and 50% Ta", "family": "dipole layers between amorphous silica and largely crystalline hafnia", "design": {"dopant": "Po", "codopant": "Ta", "share": 50}, "added_cations_1e14_per_cm2": {"Po": 3.63, "Ta": 3.63}, "method": "Learned potentials made this structure. NEP89 quenched the two films, and PET-MAD relaxed them, and then, with every mass set to 25 u, melted the middle of the stack at 5000 K, held it at 3200 K for 4.5 ps, cooled it to 1400 K in 9 ps and then to 100 K, and relaxed it. r²SCAN at 500 eV (PAW, Γ point, dipole correction) then relaxed it for up to 12 steps, towards 0.12 eV/Å. Atoms tagged 0 stayed where the potentials put them, and those tagged 2 moved as one body. The undoped stacks' and crystalline oxides' values were calculated beforehand in the DFT code, with the same PAW files. A threshold shift is the vacuum step of a blank, which is the same stack with a layer of HfO₂, less this stack's.", "check_against_measurements": "This method missed its check: for six elements, differences between mean shifts were 0.32 V off, where 0.25 was allowed and predicting no change gives 0.44. That supports a large change's direction, and not its size. The other quantities are unchecked. No measured shift was compared for Po.", "limits": "There is no silicon channel, gate metal or fixed charge, and the layer was put at the interface by hand. The potentials have no explicit long-range electrostatics. PET-MAD's energies favour large dipoles more than r²SCAN's do, so it probably exaggerates differences between layers. The slab's free faces can set its gap. The melt's height is fixed by an assumed volume for each oxide, which the added thickness mostly repeats.", "note": "This is one small glass. Its step scatters from glass to glass by 0.6 to 1.2 V, depending on the layer, so only the mean of many is a prediction. A state's shares are as the DFT code divides it among the atoms, and another division would give other shares.", "zero_of_the_shifts": "The blank only adds HfO₂ to HfO₂, which should shift nothing, yet its vacuum step lies 0.26 ± 0.05 V from that of the stack with no layer, for an unknown cause. So the zero of these shifts is unsure by about that much, and those from the blank were mostly more negative than the measured ones.", "threshold_shift_of_all_cells_V": {"mean": -0.796, "standard_error": 0.076, "cells": 125, "mean_from_the_stack_with_no_layer": -0.512}, "r2SCAN": {"vacuum_step_hafnia_less_silica_eV": -1.817, "slab_gap_eV": 4.0, "highest_filled_state_shares": {"Si": 0.01, "O": 0.94, "Hf": 0.03, "Ta": 0.0, "Po": 0.02}, "lowest_empty_state_shares": {"Si": 0.0, "O": 0.37, "Hf": 0.1, "Ta": 0.49, "Po": 0.04}, "threshold_shift_V": 0.212, "largest_force_left_eV_per_angstrom": 0.046, "dopants": {"Po": {"effective_coordination_number": 3.66, "oxygen_bond_angstrom": 2.071, "share_of_its_oxygens_on_Si": 0.69, "share_of_its_oxygens_on_Hf": 0.23}, "Ta": {"effective_coordination_number": 5.66, "oxygen_bond_angstrom": 1.975, "share_of_its_oxygens_on_Si": 0.23, "share_of_its_oxygens_on_Hf": 0.82}}, "Si_O_Si_bridges": 38, "oxygens_on_one_Si": 20, "O_O_bonds": 0}, "structure_from_the_learned_potentials": {"cell_angstrom": [10.5, 10.5, 30.0], "elements": "Si Si O O Si O O Si O Si Si Si O O O O Si Si O O O O Si O O O O O Si O Si O O O O O Si O Si O Si O O O O O O O O O Si O Si Si Si Si O Si O O O O O Si Si O O O O O O Si O Hf O Hf O O O O O O O O O Hf O Hf Hf O O O O O O Hf Hf O Hf Hf O O O O O O Hf Hf O Hf Hf Hf O O Hf O Hf O O Hf O Hf O O Hf Hf O Hf O O O O O O Hf O O O O Hf O Hf O O Ta O Po O O O O O O Ta O O Po O O O O Ta O O Ta O Po O O Po", "tags": "01100001000110100010110101011010010101101011100000010111000111101101010122212111112121121221121211112112222111212221222222221211222111221122111111111111111111111111111111", "positions_angstrom": [[4.136, 7.156, 6.422], [7.542, 1.438, 12.349], [7.605, 2.055, 10.864], [8.192, 3.64, 8.74], [0.783, 10.255, 6.074], [3.46, 0.611, 9.106], [5.888, 6.121, 8.64], [4.195, 6.135, 11.653], [10.328, 5.417, 8.019], [1.398, 2.364, 6.567], [1.23, 7.497, 5.993], [6.841, 7.486, 16.0], [7.731, 10.305, 12.36], [1.045, 3.868, 6.143], [1.795, 5.791, 9.37], [9.166, 0.664, 8.939], [3.33, 0.616, 7.498], [4.938, 7.411, 9.037], [5.376, 7.637, 16.626], [4.761, 0.127, 6.959], [2.976, 1.772, 11.677], [6.836, 7.462, 14.361], [5.347, 4.935, 7.618], [2.179, 0.59, 14.092], [4.253, 4.158, 8.528], [7.679, 6.167, 16.363], [7.31, 9.97, 7.175], [9.864, 7.347, 9.925], [9.961, 7.367, 11.546], [4.71, 5.647, 6.303], [8.448, 3.339, 10.313], [0.608, 2.029, 7.948], [0.932, 1.259, 5.438], [1.098, 0.782, 10.146], [3.703, 7.352, 7.981], [3.625, 4.824, 10.964], [5.804, 9.42, 7.243], [2.294, 3.06, 9.612], [1.08, 5.49, 16.197], [8.168, 1.87, 6.793], [10.443, 1.579, 9.358], [9.794, 10.191, 6.67], [8.664, 2.122, 13.356], [6.126, 1.822, 12.948], [3.16, 6.668, 12.819], [0.265, 6.257, 5.55], [1.03, 7.616, 7.622], [5.348, 8.243, 6.175], [2.071, 10.156, 7.092], [5.714, 8.797, 8.747], [7.937, 3.423, 7.167], [9.992, 2.819, 10.303], [8.584, 0.428, 7.417], [2.546, 1.54, 10.151], [2.899, 4.561, 9.518], [1.62, 6.706, 13.417], [6.418, 3.913, 6.99], [10.377, 4.962, 6.456], [2.784, 7.264, 5.565], [4.408, 7.34, 10.565], [8.501, 7.169, 12.232], [0.59, 6.381, 12.169], [10.377, 2.587, 15.37], [0.256, 6.779, 8.787], [3.325, 1.151, 13.126], [7.688, 8.723, 16.645], [2.973, 2.084, 6.869], [8.146, 4.605, 11.267], [0.846, 8.879, 5.223], [1.471, 5.621, 14.63], [8.918, 4.305, 6.212], [9.503, 1.512, 14.609], [3.688, 0.434, 24.713], [10.308, 7.431, 23.25], [6.174, 2.182, 22.95], [9.037, 5.522, 20.647], [6.171, 5.681, 22.957], [4.519, 7.356, 21.048], [2.489, 0.581, 20.252], [7.786, 3.979, 20.971], [7.09, 3.721, 17.604], [1.2, 8.146, 13.954], [0.922, 9.18, 22.957], [4.554, 4.971, 18.787], [0.92, 5.682, 22.963], [0.861, 7.307, 18.857], [9.809, 0.464, 21.17], [2.395, 2.182, 24.342], [6.308, 0.255, 19.24], [8.936, 3.93, 24.718], [8.897, 2.187, 22.754], [4.787, 2.312, 19.036], [7.074, 9.21, 20.373], [3.65, 2.189, 22.758], [9.451, 3.45, 18.542], [10.307, 3.932, 23.247], [3.613, 2.164, 20.7], [1.454, 6.811, 17.042], [0.416, 2.696, 17.314], [9.206, 2.329, 20.432], [6.172, 9.181, 22.954], [5.664, 5.926, 12.292], [10.275, 3.982, 21.12], [3.648, 9.18, 22.761], [3.686, 3.931, 24.716], [8.894, 5.681, 22.761], [2.394, 5.68, 24.346], [3.769, 9.194, 20.589], [8.344, 0.011, 18.698], [8.969, 9.29, 20.493], [2.393, 9.18, 24.345], [1.489, 9.667, 15.251], [8.936, 0.434, 24.708], [8.935, 7.431, 24.72], [7.642, 9.18, 24.342], [10.074, 4.901, 16.426], [10.31, 0.432, 23.241], [6.495, 3.93, 24.767], [3.645, 5.681, 22.76], [7.644, 2.182, 24.338], [3.685, 7.431, 24.715], [5.06, 0.432, 23.243], [6.497, 0.433, 24.768], [1.245, 3.93, 24.774], [3.636, 5.536, 20.56], [7.642, 5.68, 24.345], [10.356, 9.197, 18.686], [6.368, 3.795, 19.536], [1.247, 0.432, 24.768], [1.245, 7.434, 24.777], [6.494, 7.432, 24.77], [4.182, 10.359, 12.58], [0.248, 1.535, 19.149], [4.933, 0.422, 21.075], [5.057, 3.931, 23.242], [8.896, 9.178, 22.759], [4.93, 3.908, 21.162], [1.926, 6.272, 20.099], [0.922, 2.183, 22.954], [5.057, 7.429, 23.244], [10.191, 8.937, 11.914], [4.605, 9.473, 16.807], [2.075, 8.855, 19.559], [2.627, 3.675, 19.925], [9.069, 9.956, 16.991], [8.476, 0.784, 15.705], [7.395, 5.378, 13.143], [4.718, 9.342, 18.894], [3.957, 2.306, 14.092], [2.345, 1.91, 17.836], [9.789, 6.079, 18.779], [2.528, 9.85, 17.144], [7.464, 5.626, 19.223], [8.444, 5.006, 17.614], [1.888, 4.254, 16.99], [4.524, 3.365, 16.432], [5.78, 2.277, 14.968], [10.277, 0.196, 13.999], [3.413, 8.802, 15.099], [6.345, 4.166, 14.461], [9.853, 7.475, 21.001], [3.537, 3.492, 17.91], [7.246, 1.939, 19.894], [5.656, 10.024, 14.983], [1.456, 0.098, 18.642], [5.84, 0.441, 17.324], [4.851, 8.787, 13.629], [0.343, 0.578, 16.904], [10.2, 8.822, 15.984], [8.932, 9.11, 13.52]]}, "structure_after_r2SCAN": {"cell_angstrom": [10.5, 10.5, 30.0], "elements": "Si Si O O Si O O Si O Si Si Si O O O O Si Si O O O O Si O O O O O Si O Si O O O O O Si O Si O Si O O O O O O O O O Si O Si Si Si Si O Si O O O O O Si Si O O O O O O Si O Hf O Hf O O O O O O O O O Hf O Hf Hf O O O O O O Hf Hf O Hf Hf O O O O O O Hf Hf O Hf Hf Hf O O Hf O Hf O O Hf O Hf O O Hf Hf O Hf O O O O O O Hf O O O O Hf O Hf O O Ta O Po O O O O O O Ta O O Po O O O O Ta O O Ta O Po O O Po", "tags": "01100001000110100010110101011010010101101011100000010111000111101101010122212111112121121221121211112112222111212221222222221211222111221122111111111111111111111111111111", "positions_angstrom": [[4.136, 7.156, 6.422], [7.705, 1.444, 12.391], [7.672, 2.026, 10.888], [8.192, 3.64, 8.74], [0.783, 10.255, 6.074], [3.46, 0.611, 9.106], [5.888, 6.121, 8.64], [4.223, 6.185, 11.666], [10.328, 5.417, 8.019], [1.398, 2.364, 6.567], [1.23, 7.497, 5.993], [7.016, 7.629, 16.008], [7.913, 10.319, 12.462], [1.045, 3.868, 6.143], [1.798, 5.788, 9.377], [9.166, 0.664, 8.939], [3.33, 0.616, 7.498], [4.938, 7.411, 9.037], [5.544, 7.747, 16.631], [4.761, 0.127, 6.959], [3.026, 1.756, 11.678], [7.01, 7.672, 14.376], [5.347, 4.935, 7.618], [2.398, 0.647, 14.156], [4.253, 4.158, 8.528], [7.845, 6.295, 16.344], [7.31, 9.97, 7.175], [9.894, 7.349, 9.944], [10.075, 7.446, 11.551], [4.71, 5.647, 6.303], [8.464, 3.328, 10.306], [0.608, 2.029, 7.948], [0.932, 1.259, 5.438], [1.104, 0.798, 10.159], [3.703, 7.352, 7.981], [3.656, 4.873, 10.972], [5.804, 9.42, 7.243], [2.311, 3.07, 9.645], [1.233, 5.646, 16.259], [8.168, 1.87, 6.793], [10.45, 1.58, 9.355], [9.794, 10.191, 6.67], [8.871, 2.175, 13.317], [6.318, 1.812, 13.045], [3.229, 6.776, 12.833], [0.265, 6.257, 5.55], [1.03, 7.616, 7.622], [5.348, 8.243, 6.175], [2.071, 10.156, 7.092], [5.714, 8.797, 8.747], [7.937, 3.423, 7.167], [10.014, 2.839, 10.285], [8.584, 0.428, 7.417], [2.56, 1.543, 10.159], [2.91, 4.57, 9.532], [1.706, 6.817, 13.446], [6.418, 3.913, 6.99], [10.377, 4.962, 6.456], [2.784, 7.264, 5.565], [4.443, 7.376, 10.573], [8.654, 7.242, 12.298], [0.696, 6.458, 12.195], [10.534, 2.698, 15.374], [0.256, 6.779, 8.787], [3.488, 1.213, 13.124], [7.841, 8.867, 16.679], [2.973, 2.084, 6.869], [8.131, 4.583, 11.28], [0.846, 8.879, 5.223], [1.608, 5.76, 14.686], [8.918, 4.305, 6.212], [9.687, 1.602, 14.6], [3.881, 0.592, 24.723], [10.501, 7.589, 23.26], [6.367, 2.34, 22.96], [9.193, 5.664, 20.667], [6.364, 5.839, 22.967], [4.707, 7.51, 21.062], [2.664, 0.735, 20.272], [7.952, 4.118, 20.983], [7.232, 3.854, 17.601], [1.251, 8.256, 13.977], [1.115, 9.338, 22.967], [4.72, 5.122, 18.789], [1.113, 5.84, 22.973], [0.992, 7.455, 18.948], [9.99, 0.623, 21.179], [2.588, 2.34, 24.352], [6.472, 0.4, 19.261], [9.129, 4.088, 24.728], [9.09, 2.345, 22.764], [4.952, 2.46, 19.04], [7.252, 9.368, 20.4], [3.843, 2.347, 22.768], [9.586, 3.566, 18.522], [10.5, 4.09, 23.256], [3.789, 2.318, 20.714], [1.588, 6.963, 17.117], [0.577, 2.826, 17.321], [9.377, 2.482, 20.435], [6.365, 9.339, 22.964], [5.67, 5.98, 12.366], [10.442, 4.14, 21.116], [3.841, 9.338, 22.771], [3.879, 4.089, 24.726], [9.087, 5.838, 22.771], [2.587, 5.838, 24.356], [3.94, 9.338, 20.612], [8.509, 0.164, 18.71], [9.143, 9.456, 20.518], [2.586, 9.338, 24.355], [1.643, 9.764, 15.3], [9.129, 0.592, 24.718], [9.128, 7.589, 24.73], [7.836, 9.338, 24.352], [10.232, 5.042, 16.449], [10.504, 0.59, 23.251], [6.688, 4.088, 24.777], [3.838, 5.838, 22.77], [7.838, 2.34, 24.348], [3.878, 7.588, 24.724], [5.253, 0.59, 23.253], [6.69, 0.591, 24.777], [1.438, 4.088, 24.783], [3.827, 5.698, 20.573], [7.836, 5.838, 24.354], [10.522, 9.36, 18.716], [6.535, 3.932, 19.54], [1.44, 0.59, 24.778], [1.438, 7.591, 24.787], [6.688, 7.59, 24.78], [4.348, 10.412, 12.599], [0.415, 1.692, 19.156], [5.111, 0.577, 21.075], [5.25, 4.089, 23.252], [9.09, 9.336, 22.769], [5.117, 4.063, 21.169], [2.115, 6.424, 20.128], [1.116, 2.341, 22.964], [5.25, 7.587, 23.254], [10.34, 9.015, 11.876], [4.745, 9.566, 16.859], [2.235, 9.006, 19.604], [2.808, 3.827, 19.951], [9.23, 10.106, 17.011], [8.625, 0.899, 15.683], [7.453, 5.435, 13.09], [4.895, 9.446, 18.926], [4.127, 2.42, 14.023], [2.504, 2.059, 17.857], [9.957, 6.18, 18.803], [2.694, 10.005, 17.181], [7.619, 5.766, 19.226], [8.592, 5.137, 17.627], [2.045, 4.406, 17.028], [4.651, 3.493, 16.414], [5.892, 2.334, 15.002], [10.473, 0.269, 14.05], [3.52, 8.808, 15.148], [6.61, 4.165, 14.46], [10.062, 7.632, 20.975], [3.704, 3.644, 17.919], [7.416, 2.081, 19.905], [5.699, 10.158, 15.032], [1.627, 0.242, 18.679], [5.96, 0.566, 17.352], [4.969, 8.871, 13.698], [0.503, 0.709, 16.92], [10.346, 8.93, 16.043], [9.172, 9.157, 13.542]]}, "run_times": ["melt and quench of 2 cells with the learned potential PET-MAD, 64 runs (170 atoms): 2,126 to 9,686 s each on 4 vCPUs (AMD EPYC, Intel Xeon).", "r²SCAN relaxation, 126 runs (170 atoms): 477 to 2,727 s each on 16 vCPUs (AMD EPYC, Intel Xeon).", "HSE06 single point, 4 runs (170 atoms): 732 to 1,342 s each on 16 vCPUs (AMD EPYC, Intel Xeon)."]}